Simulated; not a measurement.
{"formula": "BaCaAu2", "space_group": "Amm2", "property": "electric field gradients and quadrupole couplings", "method": {"name": "r²SCAN", "program": "dft", "known_error": "These runs use's own PAW data, which differ from the ground state's."}, "notes": ["The gradients are for atoms at rest. Vzz is the tensor's principal value of largest size. A coupling is the size of eQVzz/h, for the isotope's tabulated quadrupole moment Q (Stone, IAEA, INDC(NDS)-0833, 2021). A site's number counts its element's sites in the structure's order.", "Spin–orbit coupling is left out, which can move the gradients at and beside Au. In our tests it moved some heavy elements' by next to nothing, and Bi's in Bi₂Se₃ by over half."], "caution": "Some of these results are doubtful; see the notes after them.", "values": {"sites": {"Ba": {"Vzz_1e21_V_per_m2": 0.21, "asymmetry": 0.61, "isotope": "137Ba", "quadrupole_coupling_size_MHz": 1.23, "highest_NQR_line_MHz": 0.65}, "Ca": {"Vzz_1e21_V_per_m2": 1.15, "asymmetry": 0.26, "isotope": "43Ca", "quadrupole_coupling_size_MHz": 1.14, "highest_NQR_line_MHz": 0.242}, "Au1": {"Vzz_1e21_V_per_m2": -17.3, "asymmetry": 0.75, "Vzz_axis": "along a", "isotope": "197Au", "quadrupole_coupling_size_MHz": 229, "highest_NQR_line_MHz": 125}, "Au2": {"Vzz_1e21_V_per_m2": 21.7, "asymmetry": 0.94, "Vzz_axis": "along b", "isotope": "197Au", "quadrupole_coupling_size_MHz": 286, "highest_NQR_line_MHz": 163}}}, "structure": {"cell": {"a": 4.757, "b": 4.248, "c": 11.723}, "sites": [["Ba", "2a", 0, 0, 0], ["Ca", "2b", 0.5, 0, 0.2745], ["Au", "2a", 0, 0, 0.7237], ["Au", "2b", 0.5, 0, 0.5714]], "relaxed_in": "r²SCAN", "starting_structure": "a calculated one from the Alexandria database"}, "ground_state": {"method": "r²SCAN", "program": "dft", "energy_above_hull_meV_per_atom": 47, "magnetic_order": "none"}, "notes_on_the_results": {"notes": ["By Löwdin's projections in the DFT code, Au1's d orbitals hold 9.72 electrons, and dxy + dx²−y² − (dxz + dyz)/2 − dz² is 0.00, with z along the axis of Vzz; Au2's d orbitals hold 9.71 electrons, and dxy + dx²−y² − (dxz + dyz)/2 − dz² is 0.00, with z along the axis of Vzz. These counts move charge from anions to cations, so they compare only between sites with like neighbours, and to about 0.03 electron. A positive imbalance makes Vzz more positive, but uneven p orbitals, which aren't counted, often outweigh it.", "The gradient at Au1 and Au2 is less sure than the known error says. Those of linear gold(I) were 11 to 38% too small, and those of square-planar gold(III) up to 1.9 mm/s off, most of all where the measured one is near zero.", "At Ba and Ca, a coarser mesh of k-points may change the gradient by up to a quarter, or by 0.04 × 10²¹ V/m² where it is small.", "Where the asymmetry is near 1, Vzz's sign and axis say little."]}, "run_times": {"this_property": ["r²SCAN single point with electric field gradients (4 atoms, 8,712 k-points): 1.9 min on 16 vCPUs (Intel Xeon).", "r²SCAN single point with electric field gradients on a coarser k-mesh as a check (4 atoms, 3,234 k-points): 2.1 min on 4 vCPUs (Intel Xeon).", "r²SCAN single point (4 atoms, 1,920 k-points): 80 s on 4 vCPUs (Intel Xeon).", "Together these used 44 vCPU-minutes."]}}